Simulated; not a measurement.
{"formula": "Ta4AlGeC2", "space_group": "P-6m2", "property": "Bader charges", "method": {"name": "r²SCAN, with Bader's analysis of the density", "program": "our DFT code", "known_error": "In our tests on over 100 crystals, our DFT code's and VASP's mean charges of an element differed by 0.01 e in the median, and by about 0.3 e at most, in perchlorates, where our DFT code's match a calculation with all the electrons."}, "notes": ["Sites are numbered by element in the order of the structure's list, and are given only where an element's atoms differ by 0.05 e or more.", "A Bader charge is not an oxidation state: in a salt it's usually smaller, and in an alloy it also counts how the atoms share the space.", "Our own script averages the atoms' charges, and gives any maximum of the density on a bond between two like atoms of a non-metal or metalloid to those atoms.", "Electrons between the atoms, as in an electride, count as an atom's unless the density has a maximum there.", "The values leave out spin–orbit coupling."], "structure": {"cell": {"a": 3.157, "c": 13.175}, "sites": [["Ta", "2g", 0, 0, 0.3494], ["Ta", "2h", "1/3", "2/3", 0.166], ["Al", "1a", 0, 0, 0], ["Ge", "1d", "1/3", "2/3", 0.5], ["C", "2i", "2/3", "1/3", 0.2574]], "relaxed_in": "r²SCAN", "starting_structure": "a calculated one from the Open Quantum Materials Database"}, "values": {"mean_charges_e": {"Ta": 1.27, "Al": -0.15, "Ge": -0.95, "C": -2.0}, "charges_of_unlike_sites_e": {"Ta1": 1.47, "Ta2": 1.08}, "mean_basin_volumes_Å3": {"Ta": 14.0, "Al": 17.0, "Ge": 18.5, "C": 11.1}}, "ground_state": {"method": "r²SCAN", "program": "our DFT code", "energy_above_hull_meV_per_atom": 37, "magnetic_order": "none"}, "run_times": {"this_property": ["Our DFT code, r²SCAN single point with Bader charges (8 atoms, 1,024 k-points): 39 s on 4 vCPUs (AMD EPYC)."]}}